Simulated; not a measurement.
{"formula": "In2Se3", "space_group": "Cc", "property": "point defect", "of": {"defect": "As on Se's site", "site": ["Se", "4a", 0.1781, 0.0801, 0.3912]}, "method": {"name": "HSE06 supercell at one k-point, with the atoms held where r²SCAN+rVV10 left them after a search in PBEsol, and corrected for its size", "program": "VASP 6.6.1, with our DFT code for the band gap and the permittivities, and pydefect 0.10.1 for the correction"}, "notes": ["Only the nearest neighbours are listed, so longer bonds may be left out."], "caution": "Some of these results are doubtful; see the notes after them.", "values": {"host_band_gap_eV": 1.48, "stable_charges": [0, -1], "further_charges_may_be_stable": true, "transition_levels": [{"charges": "0/-1", "above_valence_band_eV": null, "below_conduction_band_eV": null}]}, "structure": {"cell": {"a": 7.093, "b": 12.275, "c": 7.077, "beta": 109.23}, "sites": [["In", "4a", 0, 0.0847, 0], ["In", "4a", 0.0281, 0.2558, 0.5036], ["Se", "4a", 0.1249, 0.4243, 0.3517], ["Se", "4a", 0.138, 0.2669, 0.8956], ["Se", "4a", 0.1781, 0.0801, 0.3912]], "relaxed_in": "r²SCAN+rVV10", "starting_structure": "a calculated one from the Alexandria database"}, "ground_state": {"method": "r²SCAN+rVV10", "program": "our DFT code", "energy_above_hull_meV_per_atom": 9, "magnetic_order": "none"}, "repeats": [{"of": "the study of a defect in HSE06", "report": ["Where the record gives no value, any figure that this repeat has for it isn't a value either.", "Our DFT code repeated one HSE06 run for each charge that counts, on the structure that was picked from VASP's runs, with its own PAW files. Counting from the valence-band top, it has (0/−1) not settled (not settled). VASP's values are in brackets. The gap, the step from the supercell's k-point to the true valence-band top and the permittivity weren't repeated. Our DFT code's orbitals weren't examined, so VASP's runs decide which states count.", "These further numbers aren't settled. A state at a charge of 0 isn't counted, since a carrier is bound less than in r²SCAN with its self-interaction taken out. If it is counted, then by our DFT code's own states, at +1, 0 and −1, (0/−1) lies 0.29 eV above the valence-band top.", "The repeat doesn't remove any doubt that the notes give."], "run_times": {"this_calculation": ["Our DFT code, HSE06 single point, 4 runs (50 atoms, 1 k-point): from 83 s to 2.9 min (spin-polarised) on 16 vCPUs (Intel Xeon), summing to 7.5 min.", "pydefect, finite-size charge corrections, 2 runs: 2 s each on 4 vCPUs (Intel Xeon).", "Our DFT code, r²SCAN+rVV10 single point with band energies (10 atoms, 4×4×4 k-mesh, bands at 26 k-points): 40 s on 4 vCPUs (Intel Xeon).", "Together these used 2.1 vCPU-hours."]}}], "notes_on_the_results": {"notes": ["Charges from +1 to −1 were calculated, in a supercell of 50 atoms whose images lie 11.6 Å apart. There, at one mean-value k-point, away from Γ, VASP relaxed eleven defect structures with PBEsol, and then, with r²SCAN+rVV10, the best at each charge that the defect held. A relaxation stops, often at its first step in the second functional, once it is predicted to gain under 4 meV more in the first or 8 meV in the second, and that gain is counted. One that runs out of steps may have up to 50 meV left. The size correction (after Kumagai and Oba) uses a static permittivity of 9.7 to 13.5 by axis. Of three sites it is on the one that is lowest at a charge of −1, by 0.02 and 0.52 eV in PBEsol. Its other charges were started only there, and on another site its levels may differ.", "VASP then ran HSE06 on four of the defect's structures and on the perfect cell, with the atoms held. Those are the states that were stable in r²SCAN or might become so, and the hybrid hasn't tested any other charge. The valence-band top is the perfect cell's highest level, moved by r²SCAN's step from its k-point to the true top, and the gap of 1.5 eV is HSE06's by our DFT code.", "As the Fermi level rises through the gap, the defect's charge goes from 0 to −1. (0/−1) isn't settled: at a charge of 0, the study in r²SCAN, with self-interaction taken out, traps its hole, and the hybrid binds it less than that study does, and by under 0.6 eV if at all, on a structure from that study. Whatever that state's energy, the charges +1 and −1 cross 0.08 eV above the valence-band top and 1.40 eV below the conduction-band bottom, so the acceptor level is at least that deep. It isn't known whether the defect can turn positive.", "Counting from the valence-band top, the study from r²SCAN+rVV10's energies, in the same gap, has (0/−1) at 0.36 eV.", "At a charge of −1, it has 3 In at 2.60 Å, where Se had 3 In at 2.64 Å, and lies 0.3 Å off the site.", "These further numbers aren't settled. A state at a charge of 0 isn't counted, since a carrier is bound less than in r²SCAN with its self-interaction taken out. If it is counted, then by HSE06's own states, at +1, 0 and −1, (0/−1) lies 0.29 eV above the valence-band top.", "The remaining notes are on the crystal's structure and ground state.", "The crystal lies 9 meV per atom above another structure of this formula, one built by analogy with a form of In₂S₃, in space group I4_1/amd.", "At its size, the gap in r²SCAN+rVV10 is typically 20 to 40% too narrow, by our tests, and can be under half the real one."], "on_the_method": {"known_error": "Only two deep acceptors' levels were checked, which were 0.06 and 0.13 eV deeper than measured."}}, "run_times": {"this_property": ["Our DFT code, r²SCAN single point, 2 runs (10 atoms): 14 s (36 k-points) and 36 s (135 k-points) on 4 vCPUs (AMD EPYC).", "Our DFT code, r²SCAN single point with band energies, 2 runs (10 atoms, 36 k-points): 15 s (bands at 5 k-points) and 38 s (bands at 64 k-points) on 4 vCPUs (AMD EPYC).", "Our DFT code, HSE06 single point (10 atoms, 4×4×4 k-mesh): 2.8 min on 16 vCPUs (AMD EPYC).", "Our DFT code, r²SCAN single point with band energies (10 atoms, 4×4×4 k-mesh, bands at 4 k-points): 24 s on 4 vCPUs (AMD EPYC).", "Our DFT code, r²SCAN DFPT Γ-point phonons, permittivity and Born charges with their ground state (10 atoms, 100 k-points, further k-points of its own for the field's response): 2.2 min on 16 vCPUs (AMD EPYC).", "pydefect, finite-size charge corrections, 15 runs: 1 to 3 s each on 4 vCPUs, summing to 31 s.", "Its runs, timed or not, include those on the perfect crystal, and the semilocal search for the defect's structures."]}}